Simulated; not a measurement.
{"formula": "Ta2AlC", "space_group": "P6_3/mmc", "property": "the optical frequencies, with the atoms that move in each", "method": {"name": "lattice dynamics at Γ, starting from the crystal as relaxed in BLYP", "program": "our DFT code", "run_in": "BLYP", "as_run": ["Our DFT code calculated the vibrations at Γ by perturbation theory in BLYP, for the relaxed crystal."], "in_general": "The harmonic frequencies at the zone centre of the primitive cell are calculated in the ground state's own method and magnetic order, for a metal or an insulator. They leave out the longitudinal shift, anharmonicity and the rest of the zone, so they can't show that a crystal is stable. Against 15 or more crystals' measurements, r²SCAN's and HSE06's highest frequency was typically 2 or 3% off, more if soft. Our DFT code gives the force constants, or VASP the forces on displaced atoms, from which our own scripts take them. The scripts impose the crystal's symmetry and the acoustic sum rule, and find the modes."}, "notes": ["Our DFT code calculated the vibrations at Γ by perturbation theory in BLYP, for the relaxed crystal."], "structure": {"cell": {"a": 3.136, "c": 13.992}, "sites": [["Ta", "4f", "1/3", "2/3", 0.5905], ["Al", "2c", "1/3", "2/3", 0.25], ["C", "2a", 0, 0, 0]], "relaxed_in": "BLYP", "starting_structure": "a calculated one from the Materials Project"}, "values": {"lowest_optical_vibration_at_Γ_in_cm⁻¹": 59, "highest_vibration_at_Γ_without_the_longitudinal_shift_in_cm⁻¹": 617}, "notes_on_the_results": {"notes": ["Optical vibrations at Γ in cm⁻¹, each with the element that has the largest share of its kinetic energy: 59 (×2, 97% Ta), 90 (97% Ta), 105 (×2, 91% Ta), 118 (×2, 100% Ta), 157 (94% Ta), 171 (×2, 91% Al), 171 (×2, 93% Al), 181 (100% Ta), 315 (94% Al), 330 (93% Al), 587 (97% C), 588 (97% C), 617 (×2, 97% C), 617 (×2, 97% C).", "Each element's frequency in cm⁻¹, if one of its atoms moved in every primitive cell, all in step, with the other atoms held, as a root mean square over sites and directions: Ta 131, Al 226 and C 598. That leaves out the forces between an atom and its own copies, the nearest 3.1 Å away, so an atom that moved alone could be far faster. The root mean square of all the frequencies at Γ, with the three acoustic ones as zero, is 333 cm⁻¹."]}, "run_times": {"this_calculation": ["Our DFT code, BLYP DFPT Γ-point phonons with their ground state (8 atoms, 1,024 k-points): 30 s on 16 vCPUs (AMD EPYC)."]}}